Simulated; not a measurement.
{"formula": "LiSrLa3FeO8", "space_group": "Amm2", "property": "relaxed structure and formation energy", "method": {"name": "r²SCAN+U (U = 2.5 eV on Fe)", "program": "dft", "known_error": "On oxides and halides with a U in our tests, it missed measured formation enthalpies by 0.03 eV per atom and volumes by 1% on average. Its competing phases and elements may have used any of our builds. Put on one zero, their energies agreed within 0.13 meV per atom in nine of ten, but about one magnetic run in fifty ended in another state."}, "notes": ["A learned potential took the relaxation's first steps, and DFT finished it. No distortion of lower symmetry was looked for, except any that an order of spins or orbitals brings, so the crystal may be unstable against one.", "The hull is built from a list of measured and predicted phases of these elements, in the same method. Most of those were relaxed by a learned potential and then loosely by DFT, which in a few left the potential's cell as it was.", "The energies of the metals with a U, and of O₂, F₂ and Cl₂, each have a shift that is fitted to measured formation enthalpies.", "A label such as La1 counts that element's sites, in the structure's order.", "Our list of phases has no other structure of this formula, so none was compared.", "The relaxed crystal is itself among the listed phases, one from the Materials Project.", "Its gap is called direct or indirect in the zone of the magnetic cell, which is twice as large as the crystal's primitive cell and folds its bands.", "In our tests on oxides, the gap in r²SCAN with a U missed measured ones by 0.5 eV on average, and was about as often too wide as too narrow.", "r²SCAN+U can choose the wrong magnetic order, or give one to a crystal that really has none."], "caution": "Some of these results are doubtful; see the notes after them.", "structure": {"cell": {"a": 5.321, "b": 5.32, "c": 12.962}, "sites": [["Li", "2a", 0, 0, 0], ["Sr", "2b", 0.5, 0, 0.1295], ["La", "2a", 0, 0, 0.3465], ["La", "2a", 0, 0, 0.6282], ["La", "2b", 0.5, 0, 0.8504], ["Fe", "2b", 0.5, 0, 0.4877], ["O", "2a", 0, 0, 0.1673], ["O", "2a", 0, 0, 0.8075], ["O", "2b", 0.5, 0, 0.3211], ["O", "2b", 0.5, 0, 0.6641], ["O", "8f", 0.2568, 0.2408, 0.4861]], "relaxed_in": "r²SCAN+U (U = 2.5 eV on Fe)", "before_relaxation": {"source": "a calculated one from the Materials Project", "space_group": "Amm2", "cell": {"a": 5.379, "b": 5.382, "c": 12.962}, "sites": [["Li", "2a", 0, 0, 0], ["Sr", "2b", 0.5, 0, 0.1353], ["La", "2a", 0, 0, 0.3517], ["La", "2a", 0, 0, 0.634], ["La", "2b", 0.5, 0, 0.8555], ["Fe", "2b", 0.5, 0, 0.4917], ["O", "2a", 0, 0, 0.1744], ["O", "2a", 0, 0, 0.8128], ["O", "2b", 0.5, 0, 0.3269], ["O", "2b", 0.5, 0, 0.6717], ["O", "8f", 0.2555, 0.2411, 0.4914]]}}, "values": {"formation_energy_eV_per_atom": -3.079, "energy_above_hull_meV_per_atom": 0, "band_gap_eV": 1.92, "gap_is_direct": false, "least_direct_gap_eV": 1.96, "density_g_per_cm3": 6.29, "volume_Å3_per_atom": 13.11, "magnetic_order": "antiferromagnetic", "kind_of_order_is_decided_in_this_method": true, "net_moment_μB_per_formula_unit": 0.0, "dimensions_of_bonding": 3, "is_polar": true, "nearest_neighbours_Å": {"Fe–O": 1.82, "Li–O": 1.95, "La–O": 2.32, "Sr–O": 2.48}, "neighbours": {"Li": "6 O (4 at 1.95, 1 at 2.17 and 1 at 2.50 Å) [LiO₆ octahedron, uneven bonds, angles 85 to 95°]", "Sr": "9 O at 2.48 to 2.71 Å", "La1 and La2": "9 O (1 at 2.32 and 8 at 2.60 to 2.71 Å)", "La3": "9 O at 2.41 to 2.72 Å", "Fe": "6 O (4 at 1.82, 1 at 2.16 and 1 at 2.29 Å) [FeO₆ octahedron, uneven bonds]", "O1": "1 Li at 2.17 Å, 3 La (1 at 2.32 and 2 at 2.71 Å) and 2 Sr at 2.71 Å", "O2": "5 La (1 at 2.32, 2 at 2.71 and 2 at 2.72 Å) and 1 Li at 2.50 Å", "O3": "1 Fe at 2.16 Å, 1 Sr at 2.48 Å and 4 La (2 at 2.68 and 2 at 2.69 Å)", "O4": "1 Fe at 2.29 Å, 3 La (1 at 2.41 and 2 at 2.70 Å) and 2 Sr at 2.70 Å", "O5": "1 Fe at 1.82 Å, 1 Li at 1.95 Å, 3 La (1 at 2.58, 1 at 2.60 and 1 at 2.63 Å) and 1 Sr at 2.65 Å"}, "shortest_distances_of_other_pairs_Å": {"Li–La": 3.14, "Li–Sr": 3.15, "La–Fe": 3.2, "Sr–Fe": 3.23, "Sr–La": 3.62, "La–La": 3.65, "Li–Fe": 3.77}, "lowest_mixture_of_other_formulas": [{"formula": "La2O3", "space_group": "P-3m1", "share_of_atoms": 0.286, "formation_energy_eV_per_atom": -3.771, "structure_is_from": "the Materials Project"}, {"formula": "Li11La12Fe3O28", "space_group": "P4/mbm", "share_of_atoms": 0.257, "formation_energy_eV_per_atom": -2.994}, {"formula": "Sr2FeO4", "space_group": "I4/mmm", "share_of_atoms": 0.233, "formation_energy_eV_per_atom": -2.517, "structure_is_from": "the Materials Project"}, {"formula": "LiLa2FeO6", "space_group": "R-3", "share_of_atoms": 0.191, "formation_energy_eV_per_atom": -2.756, "structure_is_from": "the Materials Project"}, {"formula": "SrLaFeO4", "space_group": "P4/nmm", "share_of_atoms": 0.033, "formation_energy_eV_per_atom": -2.927, "structure_is_from": "our own calculations"}], "energy_above_that_mixture_meV_per_atom": -22}, "notes_on_the_results": {"notes": ["Through its 6 O, Li shares faces with 2 Sr and 6 La, and corners with 2 La and 4 Fe. Through its 9 O, Sr shares faces with 2 Li, 5 La and 2 Fe, edges with 4 La, and corners with 4 Sr, 4 La and 1 Fe. Through its 9 O, La1 shares faces with 2 Li, 5 La and 2 Fe, edges with 2 Sr and 2 La, and corners with 1 Li, 4 Sr and 4 La. Through its 9 O, La2 shares faces with 2 Li, 4 Sr, 1 La and 2 Fe, edges with 4 La, and corners with 1 Li and 8 La. Through its 9 O, La3 shares faces with 2 Li, 1 Sr, 4 La and 2 Fe, edges with 2 Sr and 2 La, and corners with 8 La and 1 Fe. Through its 6 O, Fe shares faces with 2 Sr and 6 La, and corners with 4 Li, 1 Sr and 1 La.", "The formation energy is relative to bcc Li, fcc Sr (ferromagnetic in r²SCAN, unlike the real metal; the moments lower that metal by about 8 meV per Sr atom), double hcp La, Fe's fitted energy and O₂'s fitted energy.", "Occupations of the d shells' natural orbitals, out of 1 for each spin, with U = 2.5 eV on Fe: Fe, majority 1.00 × 2, 0.99 × 2, 0.66 and minority 0.41, 0.32, 0.19, 0.16 × 2.", "The electrons with a U may settle in several states, and this is the lowest that a search found in this cell."]}, "run_times": {"relaxation_and_ground_state": ["r²SCAN+U single point, 13 runs: from 14 s (14 atoms, 75 k-points, light settings) to 46 s (28 atoms, 36 k-points, spin-polarised, light settings) on 4 vCPUs (Intel Xeon), summing to 6.3 min.", "r²SCAN+U single point, 7 runs (spin-polarised): from 12 s (28 atoms, 36 k-points, light settings) to 59 s (28 atoms, 150 k-points) on 16 vCPUs, summing to 2.6 min.", "r²SCAN+U search for the lowest filling of the orbitals, 2 runs (spin-polarised, light settings): 24 s (28 atoms, 9 k-points) and 30 s (14 atoms, 3×3×3 k-mesh) on 4 vCPUs (Intel Xeon).", "r²SCAN+U relaxation (14 atoms, 75 k-points, spin-polarised, 6 steps): 24 s on 16 vCPUs (Intel Xeon).", "r²SCAN+U single point with band energies, 3 runs (28 atoms, 150 k-points, spin-polarised): from 63 s (bands at 82 k-points) to 2.1 min (bands at 41 k-points) on 16 vCPUs, summing to 4.8 min.", "Together these used 2.6 vCPU-hours."]}}